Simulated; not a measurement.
{"formula": "C7H6AgF3N4O3S", "space_group": "P2_1", "property": "refractive index and optical absorption", "method": {"name": "r²SCAN+rVV10 by independent particles, moved to HSE06's gap, without excitons, local fields, phonons or spin–orbit coupling", "program": "dft", "known_error": "In our tests on 54 crystals with direct gaps over 1.2 eV, it missed the refractive index measured below the gap by 3% on average, while Abbe numbers were about a quarter too high, and absorption near the edge was often only half the measured."}, "notes": ["Local fields would lower the index and the absorption most for light polarised perpendicular to its chains.", "Coordinates of k are in the reciprocal axes of the conventional cell.", "The remaining notes are on the crystal's structure and ground state.", "r²SCAN+rVV10 puts Cu's and Ag's filled d levels too high, so such a compound's gap is typically 0.6 to 1.1 eV too narrow, and can close."], "caution": "The crystal's structure or ground state is in some doubt; see the notes after the results.", "values": {"refractive_index_at_long_wavelengths": 1.71, "electronic_permittivity": 2.91, "refractive_index_at_589_nm": 1.74, "refractive_index_at_589_nm_by_polarisation": {"along b": 1.56, "at 22° from a": 1.77, "at 22° from c": 1.86}, "birefringence_at_long_wavelengths": 0.273, "birefringence_at_589_nm": 0.301, "abbe_number": 32, "onset_of_direct_absorption_at_1_per_μm_eV": 4.89, "onset_above_band_gap_eV": 0.22, "onset_of_direct_absorption_at_10_per_μm_eV": 5.3, "direct_absorption_at_589_nm_per_μm": 0, "efficiency_of_an_ideal_solar_cell_0.5_μm_thick_by_direct_absorption_percent": 0.0}, "structure": {"cell": {"a": 8.517, "b": 6.419, "c": 9.996, "beta": 90.56}, "sites": [["Ag", "2a", -0.0119, -0.0185, 0.2642], ["C", "2a", 0.0569, 0.4678, 0.1666], ["C", "2a", 0.0773, 0.4719, 0.4232], ["C", "2a", 0.0051, 0.9586, 0.6993], ["C", "2a", 0.0274, 0.964, 0.9549], ["C", "2a", 0.2123, 0.492, 0.1292], ["C", "2a", 0.162, -0.052, 0.6628], ["C", "2a", 0.4672, 0.3191, 0.7107], ["O", "2a", 0.2904, -0.0235, 0.1681], ["O", "2a", 0.4599, 0.669, 0.8397], ["O", "2a", 0.391, 0.1542, 0.3678], ["N", "2a", 0.0696, 0.4838, 0.9421], ["N", "2a", 0.022, 0.9731, 0.4746], ["N", "2a", 0.2151, 0.4998, -0.0046], ["N", "2a", 0.1668, -0.0436, 0.5288], ["H", "2a", 0.2023, 0.478, 0.4409], ["H", "2a", 0.1518, 0.949, 0.9735], ["H", "2a", 0.3084, 0.538, 0.9369], ["H", "2a", 0.3188, 0.5036, 0.1874], ["H", "2a", 0.268, -0.066, 0.7221], ["H", "2a", 0.2615, -0.0086, 0.4708], ["S", "2a", 0.4259, 0.0567, 0.2401], ["F", "2a", 0.3371, 0.3667, 0.641], ["F", "2a", 0.4437, 0.6954, 0.3653], ["F", "2a", 0.4249, 0.2109, 0.8194]], "relaxed_in": "r²SCAN+rVV10", "starting_structure": "a measured one from the Crystallography Open Database"}, "ground_state": {"method": "r²SCAN+rVV10", "program": "dft", "energy_above_hull_meV_per_atom": 297, "magnetic_order": "none"}, "notes_on_the_results": {"notes": ["Every transition is moved up by 0.92 eV, which makes the least direct gap 4.89 eV, as in HSE06. The band gap in HSE06 is 4.67 eV, and without phonons nothing is absorbed between the two.", "The transition across r²SCAN+rVV10's least direct gap, at a point near k = (0.5, 0.38, −0.5), is weak: its Kane energy 2|p|²/m is 0.08 eV, as a mean over polarisations. The first transition at that point whose mean Kane energy is 1 eV or more lies 1.05 eV higher.", "The polarisations' onsets lie close together: their spread, from where one reaches 1 per μm to where all do, is 0.07 eV.", "Up to 12 eV, the mean ε₂, smoothed by 0.1 eV, has 6 peaks, of which the lowest in energy and the most prominent are 3.2 at 5.6 eV, 3.9 at 6.0 eV, 2.0 at 6.7 eV and 2.3 at 10.0 eV.", "The onsets share the error of HSE06's gap. In our tests on crystals other than halides to which it gave 4 to 6 eV, HSE06 missed 14 measured band gaps by 0.4 eV on average, nearly always too narrow, and 28 edges of absorption by as much, either way.", "The remaining notes are on the crystal's structure and ground state.", "The crystal's relaxation moved far from the starting structure.", "Its volume ends 7% smaller than in the measured structure from which it began. The calculation leaves out thermal and zero-point expansion."]}, "run_times": {"this_property": ["HSE06 single point with band energies (50 atoms, 12 k-points, bands at 9 k-points): 62 s on 16 vCPUs (AMD EPYC).", "r²SCAN+rVV10 single point with independent-particle optics (50 atoms, 36 k-points, 18-point k-mesh for the optics, 246 bands, k·p interpolation between the k-points): 59 s on 16 vCPUs (AMD EPYC).", "r²SCAN+rVV10 single point with independent-particle optics (50 atoms, 36 k-points, 1 k-point for the optics, 78 empty bands): 44 s on 16 vCPUs (AMD EPYC).", "Together these used 44 vCPU-minutes."]}}